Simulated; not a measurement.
{"property": "XPS core-level shifts at a defect", "host": "zinc-blende GaSb", "formula": "GaSb", "space_group": "F-43m", "defect": "Sc on a site of Ga", "symbol": "Sc_Ga(0)", "charge": 0, "series": ["Core-level shifts of the host's atoms around a guest on a site of Ga in zinc-blende GaSb"], "method": "Every value is calculated by DFT, and not measured, in the plane-wave PAW program VASP 6.6.1. The cell has 216 sites, on a lattice from r²SCAN in our DFT code, with one mean-value k-point, a cutoff of 410 eV, a finer grid for the density than usual and the PAW files Ga_GW, Sb_d_GW and Sc_sv. The Ga that gets a hole has Ga_d_GW instead, whose d shell is in the valence, both with the hole and without, but not in the relaxation or the table of atoms. The start is the lowest state of this charge in an earlier search of many sites, shapes and spins, in r²SCAN and HSE06. Its relaxation is in the meta-GGA r²SCAN, as a closed shell. That state's bonds, charges and core levels are used to choose at most three atoms, within 5.5 Å of the defect. On that structure, r²SCAN, the screened hybrid HSE06 and the GGA PBEsol give each one's binding energy as the difference of two total energies (ΔSCF), without and with a whole core hole. Its electron leaves the cell, the valence electrons relax, and the atoms and the other core electrons are held. The hole has no spin, and there is no spin–orbit coupling. Such an energy holds a constant of the PAW file, so only its shift is given, from a reference in the same supercell. Our own code aligns each cell with the perfect one by its far atoms' core levels, and takes out the potential of a charged defect's images, as Kumagai and Oba's point charges (Phys. Rev. B 89, 195205) in the crystal's calculated static permittivity. Bader charges are from critic2, with the smooth valence density summed in the whole density's basins, so they can differ from all-electron ones. The warm-ups start from neutral atoms' density, which in a charged cell draws a harmless warning from VASP's mixer (BRMIX).", "definitions": "A positive shift is to a higher binding energy. It's that between two peaks of one sample, with one Fermi level, in the limit of few defects. A defect that moves the Fermi level also moves all the peaks together, which isn't counted. A charged defect's own potential is counted, with no screening by free carriers or by a nearby defect of the other sign. The initial-state part is from the Kohn–Sham core level in the ground state, and the screening part is the rest, which is negative where the electrons screen the hole better than at the reference. The final state is the one that an SCF with a closed shell reached, and there are no satellites, widths or intensities. Few atoms lie beside a dilute defect, so a shift doesn't show that its peak could be seen. A small v is a vacancy.", "lab_check": "This method missed its lab check, whose mark was a mean miss of 25%. On 36 shifts of a host's atom with one or two known bonds changed, r²SCAN's mean miss was 0.63 eV, or 56% of the measured shifts' mean size (59% in HSE06 and 52% in PBEsol). Of the 34 that were measured at 0.3 eV or more, it gave 33 the right sign and 1 almost no shift, but it gave the smaller shift of Si–H in silicon the wrong sign. All are lines of O, C, Si, Ge or As, so no metal's line was checked, and none was measured at a lone defect in a bulk crystal. They are of the same bond at a surface, at an interface or in a film, where its strain, screening and charge differ. Our shift was too large in 13 of the 14 where our defect was charged (mostly O–H), and too small in 15 of the 22 where it was neutral. On 6 shifts between two forms of a guest, mostly in heavily doped or implanted samples, r²SCAN's mean miss was 2.55 eV (89%), with every sign right. Most of that miss is from two shifts in SiO₂ between forms of opposite charge, which it made about 2.5 times too large.", "known_error": "In our tests in r²SCAN, a cell about twice as large moved 35 shifts at 16 charged defects by a mean 0.02 eV (1.5% of their mean size) and at most 0.08, and 12 shifts at 6 neutral ones by a mean 0.04 eV (6%) and at most 0.15, at a deep defect in silicon. A cutoff of 600 eV with harder PAW files for the light elements moved 20 shifts by a mean 0.01 eV (0.7%). Like atoms' core levels in the perfect cells differ by up to 0.04 eV, and mostly by under 0.01, so a shift of under 0.1 eV means little. Searching 47 defects again, with three times the random moves, found a state that was over 0.1 eV lower at 5 of their 154 stable charges (3%), all in oxides.", "notes": ["Sc's own line isn't given, as this defect is the reference for Sc's other forms in this crystal.", "With one k-point, atoms that should be alike beside a deep defect in silicon can differ in their places and shifts, and the most shifted of them is the one given. This host's narrow gap probably gives it the same error."], "lines": [{"line": "Sb 3d", "atom": "Sb5", "which": "the Sb whose bonds the defect changes most, or one of several such, which is on or near a site of its own, 2.8 Å from the nearest part of the defect", "neighbours_in_r²SCAN": "3 Ga at 2.64 to 2.65 Å and 1 Sc at 2.81 Å", "Bader_charge_in_r²SCAN_e": -0.66, "against": "the line of Sb in the perfect crystal", "shift_eV": {"r²SCAN": -0.29, "HSE06": -0.28, "PBEsol": -0.28}, "agreement_between_methods": "The three methods agree on the sign. They span 0.01 eV, or 4% of their mean size.", "parts_in_r²SCAN_eV": {"initial_state": -0.35, "screening": 0.06}, "alignment_and_images_included_in_r²SCAN_eV": 0.0, "reference_sites_in_r²SCAN": [{"neighbours": "4 Ga at 2.65 to 2.66 Å", "Bader_charge_e": -0.31}]}, {"line": "Ga 2p", "atom": "Ga8", "which": "of the Ga at and around the defect, the one with the largest initial-state shift, which is on or near a site of its own, 4.4 Å from the nearest part of the defect", "neighbours_in_r²SCAN": "4 Sb at 2.64 to 2.66 Å", "Bader_charge_in_r²SCAN_e": 0.32, "against": "the line of Ga in the perfect crystal", "shift_eV": {"r²SCAN": 0.0, "HSE06": 0.01, "PBEsol": 0.0}, "agreement_between_methods": "The three methods agree that it's within 0.1 eV of zero. They span 0.01 eV.", "parts_in_r²SCAN_eV": {"initial_state": 0.0, "screening": 0.0}, "alignment_and_images_included_in_r²SCAN_eV": 0.0, "reference_sites_in_r²SCAN": [{"neighbours": "4 Sb at 2.65 Å", "Bader_charge_e": 0.31}]}], "structure_in_r²SCAN": {"shape": "One Sc lies on a 4-fold site of Ga, with 4 Sb at 2.81 Å.", "largest_force_eV_per_Å": 0.02, "triplet_above_the_closed_shell_at_this_structure_and_k_point_eV": 0.89, "nearest_and_most_shifted_atoms": {"columns": "atom, x, y and z (Å from the defect's middle), Bader charge (e), and initial-state shift (eV; Ga 2p and Sb 3d) from its own site in the perfect crystal, or for one of the defect's own atoms from its reference. The initial-state shifts of Ga are rough here, with the d shell frozen, which has moved them by up to 0.6 eV, or more than their size", "rows": ["Sc1 0.000 0.000 0.000 +1.54 –", "Sb2 -1.639 -1.611 1.612 -0.65 -0.34", "Sb3 1.612 -1.610 -1.640 -0.65 -0.34", "Sb4 1.614 1.640 1.609 -0.65 -0.34", "Sb5 -1.621 1.625 -1.625 -0.66 -0.35", "Ga6 -0.016 -3.089 3.089 +0.32 +0.01", "Ga7 3.093 -3.090 -0.021 +0.32 +0.01", "Ga8 3.093 0.021 3.090 +0.32 +0.01", "Ga9 -3.113 0.011 3.091 +0.32 +0.01", "Ga10 -3.113 -3.090 -0.010 +0.32 +0.01", "Ga11 -0.005 3.117 3.089 +0.32 +0.01", "Ga12 -0.007 -3.090 -3.116 +0.32 +0.01", "Ga13 3.093 0.009 -3.116 +0.32 +0.01", "Ga14 3.094 3.116 -0.010 +0.32 +0.01", "Ga15 -3.109 0.021 -3.111 +0.32 +0.01", "Ga16 -3.108 3.112 -0.021 +0.32 +0.01", "Sb17 -1.543 -4.589 -1.546 -0.31 +0.01"]}, "primitive_cell_Å": ["3.0663 -3.0663 0.0000", "-3.0662 0.0000 -3.0659", "3.0663 3.0663 0.0000"], "supercell_matrix": [[3, 6, 3], [3, 0, 3], [3, 0, -3]], "nearest_image_Å": 18.4}, "run_times": ["r²SCAN relaxation in VASP, with core levels and a triplet's single point (216 atoms): 6,204 s on 16 vCPUs (Intel Xeon).", "r²SCAN relaxation of the perfect cell in VASP, with core levels (216 atoms): 5,455 s on 16 vCPUs (Intel Xeon).", "r²SCAN single point in VASP, and its Bader charges in critic2, 2 runs (216 atoms): 3,842 to 4,642 s each on 16 vCPUs (AMD EPYC).", "r²SCAN single points without a core hole and with each, in VASP, from a semilocal warm-up, 4 runs (216 atoms): 3,869 to 6,639 s each on 16 vCPUs (AMD EPYC, Intel Xeon).", "HSE06 single point without a core hole, in VASP, from a semilocal warm-up, 4 runs (216 atoms): 12,891 to 18,776 s each on 16 vCPUs (AMD EPYC, Intel Xeon).", "HSE06 single point with a core hole, in VASP, from a semilocal warm-up, 4 runs (216 atoms): 14,759 to 19,507 s each on 16 vCPUs (AMD EPYC, Intel Xeon).", "PBEsol single points without a core hole and with each, in VASP, from a semilocal warm-up, 4 runs (216 atoms): 2,411 to 4,369 s each on 16 vCPUs (AMD EPYC).", "PBEsol single point without a core hole, in VASP, from a semilocal warm-up (216 atoms): 2,911 s on 16 vCPUs (AMD EPYC)."]}